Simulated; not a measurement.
{"formula": "Ca3Pu2MoN6", "space_group": "C2/m", "property": "band gap", "method": {"name": "HSE06, without phonons or spin–orbit coupling", "program": "dft", "known_error": "We have no test on such magnets, and in our tests on four magnetic dioxides of actinides HSE06 missed the measured gap by 0.3 eV on average."}, "notes": ["Whether the gap is direct is judged in the zone of the magnetic cell, which is twice as large as the crystal's primitive cell and folds its bands.", "HSE06 with spin–orbit coupling isn't set up here for magnets.", "Spin–orbit coupling, which is left out, splits a partly filled f shell, and may change this gap markedly.", "The remaining notes are on the crystal's structure and ground state.", "A partly filled 5f shell has several states in r²SCAN, and a calculation can end in one that is up to 0.1 eV per atom above the lowest, with another gap and another ranking of the magnetic orders. In our tests, r²SCAN's volumes for metals with moments on plutonium ran from 6% too small to 10% too large.", "The ground state's moments on plutonium are the spins alone, without the orbital moments that spin–orbit coupling brings. The real moments on plutonium, and their order, may be quite different, and in many such metals they vanish.", "DFT can miss strong correlation in the 5f bands of plutonium, so the real states at the Fermi level may be quite different.", "r²SCAN can give a metal moments that are too large, or that the real one lacks, and can choose the wrong order."], "caution": "Some of these results are doubtful; see the notes after them.", "values": {"band_gap_eV": 0.79, "gap_type": "indirect", "least_direct_gap_eV": 1.09, "band_gap_with_spin_orbit_eV": null}, "structure": {"cell": {"a": 5.864, "b": 10.103, "c": 5.912, "beta": 108.82}, "sites": [["Ca", "2a", 0, 0, 0], ["Ca", "4g", 0, 0.3372, 0], ["Pu", "4h", 0, 0.1667, 0.5], ["Mo", "2d", 0, 0.5, 0.5], ["N", "4i", 0.2661, 0, 0.716], ["N", "8j", 0.2306, 0.342, 0.7175]], "relaxed_in": "r²SCAN", "starting_structure": "a calculated one from the Alexandria database"}, "ground_state": {"method": "r²SCAN", "program": "dft", "energy_above_hull_meV_per_atom": 74, "band_gap_eV": 0.0, "band_gap_with_spin_orbit_eV": 0.0, "magnetic_order": "antiferromagnetic"}, "notes_on_the_results": {"notes": ["HSE06 can hold up moments and open a false gap in a compound of a 4d or 5d metal that is really a metal, as many ruthenates and molybdates are.", "The structure was relaxed as a metal's, since r²SCAN leaves it no gap.", "The remaining notes are on the crystal's structure and ground state.", "Spin–orbit coupling takes the ground state's density of states at the Fermi level from 0.28 to 0.48 per eV per atom."]}, "run_times": {"this_property": ["HSE06 single point with band energies (24 atoms, 50 k-points, bands at 10 k-points, spin-polarised): 26 min on 16 vCPUs (Intel Xeon).", "HSE06 single point with band energies (24 atoms, 50 k-points, bands at 10 k-points, spin-polarised): 25 min on 32 vCPUs (Intel Xeon).", "PBEsol+U single point, 5 runs (24 atoms, 12 k-points, spin-polarised): 60 s to 5.5 min each on 4 vCPUs (Intel Xeon), summing to 12 min.", "PBEsol+U single point (24 atoms, 12 k-points, spin-polarised): 38 s on 16 vCPUs (AMD EPYC).", "PBEsol+U search for the lowest filling of the orbitals (24 atoms, 12 k-points, spin-polarised, light settings): 7.7 min on 4 vCPUs (Intel Xeon).", "Together these used 22 vCPU-hours."]}}